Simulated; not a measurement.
{"material": "amorphous Al₀.₈Ca₀.₂O₁.₄ on GaP", "family": "amorphous insulators on silicon, germanium and other cubic channels", "design": {"channel": "GaP", "host": "Al", "guest": "Ca", "share": 0.2, "nitrogen": 0}, "what": "one periodic stack of amorphous Al₀.₈Ca₀.₂O₁.₄ and GaP(001), with two interfaces", "formula": "Al48Ca12Ga48O96P40", "method": "A stack is periodic, with two abrupt interfaces on GaP(001), and has no native oxide, interlayer, hydrogen or fixed charge. Both of the channel's faces end in Ga. The insulator has just enough extra anions to take the electrons of the faces' cut bonds. The insulator was melted and quenched between the faces by the learned potential PET-MAD, with every mass set to 25 u, under restraints that keep the channel whole, its back bonds free of anions, the anions apart and the film unpolarised. Then r²SCAN relaxed it for up to about eight steps at one k-point, with the channel's inner planes held, and lined up the two sides by the potentials at their atoms. The insulator's edges are medians over 6 cells of the glass alone, which PET-MAD quenched and r²SCAN relaxed. They are from PBE0 with 1/ε∞ of exact exchange, in one snapshot of PET-MAD's zero-point and 300 K vibrations. The channel's edges are HSE06's at r²SCAN's lattice, with the valence edge raised as spin–orbit coupling raises r²SCAN's. The code is our DFT code, but for the channel's lattice and spin–orbit shift and the glass's ε∞, which are VASP's.", "check_against_measurements": {"summary": "This method failed its check, against internal photoemission from one group on 12 channels and photoemission from seven groups on silicon. Between channels, a change in the insulator's conduction edge over the channel's valence edge was 0.68 eV off (root mean square), where 0.5 was allowed and predicting no change gives 0.70. A change of insulator was 0.69 eV off for electrons, against 0.64, and 0.87 for holes, against 0.92. Without silica, both were about twice as far off as predicting no change. Against internal photoemission, the conduction edges of insulators other than silica lay 0.5 eV too low on silicon, on average, and 0.5 eV too high on germanium. Barriers for holes were 0.7 eV too high on average, and Al₂O₃'s and HfO₂'s on silicon 0.9 to 2.3 eV too high. Nine of the alloy channels weren't compared, SiGe among them. The channel's gap, which the barrier for electrons subtracts, is unchecked, as are the density, the permittivity and the bonds.", "properties": {}}, "caveats": ["The potential feels no long-range field, and it sets where the ions near the interface end up, and so the interface's dipole. Melting eight pairs again in r²SCAN moved their mean barriers by up to 0.7 eV, and the standard errors leave that out.", "A stack has a gap if r²SCAN gives it over 0.3 eV at its one k-point. The others are averaged in, and the mean is unsound if they are the majority.", "By our own rule, a cell is partly crystallised if its cations' strongest Bragg peak is over half a perfect crystal's. Glassy ones have 0.15 to 0.4 of it, and some lie between.", "The hybrid's gaps of these glasses can miss those of real films by about 2 eV either way. Silica's is 9.9 eV against a measured 8.9 (Afanas'ev and Stesmans, 2000)."], "against_photoemission": "This very pair wasn't compared. In the check's Al₂O₃ on GaP, the insulator's conduction edge over the channel's valence edge is 0.21 eV below one group's measured value, and the barrier for holes is 1.27 eV above what follows from that group's gap of the insulator. This design may miss by another amount.", "this_stack": {"electron_barrier_ev": 1.73, "hole_barrier_ev": 3.014, "r2scan_gap_at_one_k_point_ev": 2.264}, "mean_of_all_stacks": {"electron_barrier_ev": 1.882, "hole_barrier_ev": 2.866, "percent_with_a_gap": 100.0}, "partly_crystallised": false, "strongest_bragg_peak_of_the_cations": 0.144, "mean_atom_of_the_channel_faces": {"bonds_to_insulator_anions": 2.0, "bonds_to_insulator_cations": 0.125, "bonds_along_the_face": 0.0, "share_with_under_four_bonds": 0.0}, "largest_force_left_ev_angstrom": 0.042, "quench_ps": 13.8, "structure_from_learned_potential": {"lattice_angstrom": [[10.9, 0.0, 0.0], [0.0, 10.9, 0.0], [0.0, 0.0, 32.628]], "sites_fractional": [["Ga", 0.0016, 0.9956, 0.4145], ["Ga", 0.2143, 0.2262, 0.4174], ["Ga", 0.0039, 0.4864, 0.4211], ["Ga", 0.2882, 0.7737, 0.4257], ["Ga", 0.4951, 0.0014, 0.4218], ["Ga", 0.7782, 0.282, 0.4219], ["Ga", 0.552, 0.5449, 0.4169], ["Ga", 0.7653, 0.765, 0.4101], ["P", 0.127, 0.3757, 0.3751], ["P", 0.3756, 0.1312, 0.3785], ["P", 0.1353, 0.8668, 0.379], ["P", 0.3845, 0.6311, 0.3801], ["P", 0.637, 0.3835, 0.3782], ["P", 0.8709, 0.1283, 0.3783], ["P", 0.6259, 0.8897, 0.3764], ["P", 0.8898, 0.6235, 0.3771], ["Ga", 0.9986, 0.2506, 0.3345], ["Ga", 0.2532, 0.0004, 0.336], ["Ga", 0.0082, 0.7515, 0.335], ["Ga", 0.2562, 0.5038, 0.3356], ["Ga", 0.5021, 0.2552, 0.3362], ["Ga", 0.7516, 0.0072, 0.3341], ["Ga", 0.5025, 0.7556, 0.335], ["Ga", 0.7581, 0.5043, 0.3342], ["P", 0.125, 0.125, 0.2923], ["P", 0.375, 0.375, 0.2923], ["P", 0.125, 0.625, 0.2923], ["P", 0.375, 0.875, 0.2923], ["P", 0.625, 0.125, 0.2923], ["P", 0.875, 0.375, 0.2923], ["P", 0.625, 0.625, 0.2923], ["P", 0.875, 0.875, 0.2923], ["Ga", 0.0, 0.0, 0.2506], ["Ga", 0.25, 0.25, 0.2506], ["Ga", 0.0, 0.5, 0.2506], ["Ga", 0.25, 0.75, 0.2506], ["Ga", 0.5, 0.0, 0.2506], ["Ga", 0.75, 0.25, 0.2506], ["Ga", 0.5, 0.5, 0.2506], ["Ga", 0.75, 0.75, 0.2506], ["P", 0.125, 0.375, 0.2088], ["P", 0.375, 0.125, 0.2088], ["P", 0.125, 0.875, 0.2088], ["P", 0.375, 0.625, 0.2088], ["P", 0.625, 0.375, 0.2088], ["P", 0.875, 0.125, 0.2088], ["P", 0.625, 0.875, 0.2088], ["P", 0.875, 0.625, 0.2088], ["Ga", 0.0, 0.25, 0.167], ["Ga", 0.25, 0.0, 0.167], ["Ga", 0.0, 0.75, 0.167], ["Ga", 0.25, 0.5, 0.167], ["Ga", 0.5, 0.25, 0.167], ["Ga", 0.75, 0.0, 0.167], ["Ga", 0.5, 0.75, 0.167], ["Ga", 0.75, 0.5, 0.167], ["P", 0.125, 0.125, 0.1253], ["P", 0.375, 0.375, 0.1253], ["P", 0.125, 0.625, 0.1253], ["P", 0.375, 0.875, 0.1253], ["P", 0.625, 0.125, 0.1253], ["P", 0.875, 0.375, 0.1253], ["P", 0.625, 0.625, 0.1253], ["P", 0.875, 0.875, 0.1253], ["Ga", 0.0062, 0.9919, 0.0842], ["Ga", 0.2574, 0.2445, 0.0831], ["Ga", 0.0064, 0.4971, 0.0839], ["Ga", 0.2552, 0.7436, 0.081], ["Ga", 0.5069, 0.9919, 0.082], ["Ga", 0.7509, 0.2491, 0.085], ["Ga", 0.4989, 0.5006, 0.0848], ["Ga", 0.7528, 0.7438, 0.0824], ["P", 0.1436, 0.3851, 0.042], ["P", 0.3763, 0.1065, 0.0406], ["P", 0.113, 0.8533, 0.0409], ["P", 0.3951, 0.6219, 0.0376], ["P", 0.6133, 0.3648, 0.0447], ["P", 0.8857, 0.131, 0.0453], ["P", 0.6305, 0.864, 0.0356], ["P", 0.8756, 0.6097, 0.0419], ["Ga", 0.042, 0.2315, 0.0086], ["Ga", 0.2422, 0.9735, 0.0018], ["Ga", 0.9599, 0.7551, 0.9947], ["Ga", 0.2783, 0.4936, 0.9937], ["Ga", 0.4733, 0.2593, 0.0025], ["Ga", 0.7763, 0.9925, 0.0062], ["Ga", 0.5511, 0.6983, 0.9896], ["Ga", 0.7423, 0.479, 0.0042], ["Al", 0.8458, 0.3966, 0.6876], ["O", 0.1292, 0.1143, 0.5389], ["Ca", 0.0952, 0.2518, 0.6104], ["Ca", 0.5923, 0.6815, 0.5043], ["O", 0.9155, 0.6973, 0.9464], ["Al", 0.5184, 0.5824, 0.898], ["O", 0.8096, 0.2297, 0.9016], ["O", 0.8826, 0.8725, 0.4392], ["Al", 0.8809, 0.1491, 0.6687], ["Al", 0.7852, 0.8363, 0.754], ["O", 0.9266, 0.153, 0.5823], ["Al", 0.1226, 0.1603, 0.9347], ["O", 0.7408, 0.1464, 0.637], ["Al", 0.43, 0.4788, 0.7846], ["Al", 0.4687, 0.6783, 0.5999], ["O", 0.0585, 0.836, 0.7313], ["O", 0.3672, 0.912, 0.4429], ["O", 0.3699, 0.1439, 0.5611], ["Al", 0.8235, 0.1272, 0.8581], ["O", 0.5188, 0.1891, 0.6943], ["O", 0.9584, 0.7202, 0.5105], ["O", 0.8046, 0.4372, 0.8306], ["O", 0.4962, 0.3317, 0.6129], ["O", 0.1787, 0.6304, 0.5467], ["O", 0.2528, 0.2824, 0.469], ["Al", 0.9944, 0.6909, 0.6971], ["Al", 0.2735, 0.7098, 0.6678], ["O", 0.9752, 0.7839, 0.6505], ["O", 0.2841, 0.7005, 0.4764], ["Al", 0.6618, 0.2283, 0.6773], ["O", 0.423, 0.4523, 0.9018], ["O", 0.1051, 0.1054, 0.4427], ["O", 0.845, 0.7086, 0.7244], ["O", 0.0661, 0.6133, 0.7717], ["Ca", 0.2994, 0.0685, 0.4865], ["O", 0.3579, 0.3511, 0.9736], ["O", 0.5601, 0.398, 0.8126], ["O", 0.911, 0.3609, 0.4436], ["Al", 0.1655, 0.2415, 0.728], ["O", 0.8631, 0.6762, 0.8677], ["Al", 0.8314, 0.502, 0.5585], ["Ca", 0.4038, 0.9484, 0.6553], ["O", 0.9964, 0.0334, 0.6713], ["O", 0.9517, 0.2935, 0.6603], ["O", 0.5908, 0.5733, 0.6067], ["O", 0.7981, 0.4429, 0.7367], ["O", 0.1859, 0.3494, 0.6888], ["Al", 0.9999, 0.0326, 0.5556], ["Al", 0.9881, 0.9821, 0.7242], ["Al", 0.9202, 0.7794, 0.598], ["O", 0.0679, 0.1086, 0.749], ["Ca", 0.0481, 0.2893, 0.4931], ["O", 0.6806, 0.1599, 0.8347], ["Al", 0.0703, 0.1874, 0.7993], ["O", 0.019, 0.0625, 0.9133], ["Al", 0.6083, 0.1654, 0.5045], ["O", 0.476, 0.6941, 0.9377], ["Al", 0.7494, 0.9462, 0.5483], ["Al", 0.098, 0.4749, 0.6681], ["Ca", 0.7018, 0.7216, 0.6415], ["O", 0.5197, 0.6168, 0.8449], ["Al", 0.8975, 0.3413, 0.9293], ["O", 0.8965, 0.8223, 0.7981], ["O", 0.2875, 0.4802, 0.8089], ["O", 0.6844, 0.603, 0.9708], ["O", 0.2842, 0.7274, 0.8844], ["Al", 0.8877, 0.9885, 0.9288], ["O", 0.7114, 0.5158, 0.5219], ["O", 0.151, 0.1127, 0.9855], ["O", 0.6618, 0.8267, 0.8352], ["O", 0.0312, 0.9011, 0.5862], ["O", 0.692, 0.3843, 0.6625], ["Al", 0.2979, 0.8327, 0.8449], ["O", 0.909, 0.4824, 0.9084], ["Ca", 0.3997, 0.3988, 0.6738], ["Al", 0.6307, 0.4215, 0.6135], ["O", 0.5129, 0.4866, 0.4695], ["Al", 0.4089, 0.3011, 0.9192], ["O", 0.7154, 0.8415, 0.5093], ["O", 0.7917, 0.2159, 0.7099], ["O", 0.7508, 0.0665, 0.9546], ["O", 0.4798, 0.1492, 0.7879], ["O", 0.4237, 0.3745, 0.742], ["O", 0.2044, 0.1428, 0.8224], ["O", 0.296, 0.1473, 0.7291], ["Al", 0.0525, 0.7694, 0.7826], ["Ca", 0.2791, 0.9879, 0.7756], ["O", 0.6927, 0.6199, 0.7909], ["O", 0.4454, 0.2161, 0.8691], ["O", 0.4235, 0.8372, 0.8095], ["O", 0.6552, 0.6658, 0.4382], ["Ca", 0.2369, 0.5265, 0.8783], ["O", 0.6984, 0.2709, 0.4742], ["Al", 0.7743, 0.1978, 0.586], ["Al", 0.0903, 0.9296, 0.6372], ["Al", 0.625, 0.4047, 0.4973], ["O", 0.829, 0.9644, 0.877], ["Al", 0.5428, 0.2439, 0.8269], ["O", 0.5427, 0.2332, 0.9481], ["O", 0.9479, 0.5268, 0.6797], ["O", 0.626, 0.6209, 0.7002], ["Al", 0.2869, 0.752, 0.5278], ["O", 0.1683, 0.841, 0.8117], ["O", 0.9025, 0.9128, 0.9778], ["Ca", 0.5415, 0.9843, 0.8389], ["O", 0.0958, 0.5165, 0.4683], ["O", 0.1028, 0.3282, 0.7711], ["Al", 0.5183, 0.7126, 0.7252], ["O", 0.8335, 0.9734, 0.7333], ["O", 0.7565, 0.3623, 0.5831], ["O", 0.1538, 0.6202, 0.6872], ["O", 0.138, 0.4544, 0.6169], ["O", 0.4664, 0.6259, 0.7667], ["Al", 0.9184, 0.5208, 0.8547], ["O", 0.3016, 0.8719, 0.9638], ["O", 0.6901, 0.1023, 0.5485], ["O", 0.3409, 0.9792, 0.8652], ["O", 0.0297, 0.2858, 0.9525], ["O", 0.7857, 0.8727, 0.5937], ["O", 0.3149, 0.4137, 0.5566], ["Al", 0.2409, 0.5296, 0.5853], ["O", 0.9728, 0.458, 0.537], ["Al", 0.5559, 0.7299, 0.8044], ["O", 0.2224, 0.8488, 0.6501], ["O", 0.3932, 0.7689, 0.6984], ["O", 0.6193, 0.8167, 0.7529], ["O", 0.2743, 0.9081, 0.5401], ["Al", 0.2492, 0.0423, 0.5692], ["O", 0.2569, 0.211, 0.9099], ["Al", 0.312, 0.7353, 0.9373], ["O", 0.5172, 0.8115, 0.6237], ["Al", 0.8081, 0.6125, 0.9192], ["O", 0.2352, 0.5968, 0.9525], ["Al", 0.4215, 0.2943, 0.5659], ["Al", 0.0451, 0.5887, 0.5143], ["O", 0.5382, 0.2984, 0.5277], ["O", 0.895, 0.978, 0.5204], ["O", 0.8565, 0.6309, 0.5906], ["Al", 0.7387, 0.5891, 0.7395], ["O", 0.4236, 0.6889, 0.5484], ["O", 0.9303, 0.177, 0.8226], ["Al", 0.4386, 0.2139, 0.7407], ["Al", 0.8169, 0.8178, 0.8457], ["Al", 0.1328, 0.4818, 0.7933], ["O", 0.0658, 0.4798, 0.8427], ["Ca", 0.3061, 0.4792, 0.4856], ["Al", 0.3021, 0.1319, 0.864], ["O", 0.3335, 0.6111, 0.6252], ["O", 0.6758, 0.5454, 0.8935], ["Ca", 0.7943, 0.2907, 0.7811], ["O", 0.1928, 0.0593, 0.6192], ["Al", 0.7017, 0.2162, 0.9433], ["Al", 0.6635, 0.5202, 0.8342], ["O", 0.5227, 0.0751, 0.4727], ["O", 0.7823, 0.3427, 0.9686], ["Al", 0.8725, 0.839, 0.4918]]}, "structure_after_r2scan": {"lattice_angstrom": [[10.9, 0.0, 0.0], [0.0, 10.9, 0.0], [0.0, 0.0, 32.628]], "sites_fractional": [["Ga", 0.9956, 0.9961, 0.4138], ["Ga", 0.2087, 0.2264, 0.4168], ["Ga", 0.9979, 0.4852, 0.4205], ["Ga", 0.2801, 0.7744, 0.4244], ["Ga", 0.4879, 0.0019, 0.421], ["Ga", 0.7715, 0.2819, 0.4216], ["Ga", 0.5454, 0.5461, 0.4157], ["Ga", 0.7593, 0.7656, 0.4093], ["P", 0.1235, 0.3767, 0.3744], ["P", 0.3714, 0.1327, 0.3778], ["P", 0.1301, 0.8678, 0.3782], ["P", 0.3797, 0.6324, 0.3789], ["P", 0.6328, 0.3843, 0.3775], ["P", 0.8663, 0.1294, 0.3778], ["P", 0.6212, 0.8908, 0.3757], ["P", 0.8858, 0.6239, 0.3769], ["Ga", 0.9969, 0.2497, 0.3344], ["Ga", 0.2515, 0.9999, 0.3358], ["Ga", 0.0057, 0.7502, 0.3346], ["Ga", 0.2548, 0.503, 0.3353], ["Ga", 0.5007, 0.2544, 0.336], ["Ga", 0.75, 0.0059, 0.3337], ["Ga", 0.5011, 0.7548, 0.3347], ["Ga", 0.7563, 0.5035, 0.3341], ["P", 0.125, 0.125, 0.2923], ["P", 0.375, 0.375, 0.2923], ["P", 0.125, 0.625, 0.2923], ["P", 0.375, 0.875, 0.2923], ["P", 0.625, 0.125, 0.2923], ["P", 0.875, 0.375, 0.2923], ["P", 0.625, 0.625, 0.2923], ["P", 0.875, 0.875, 0.2923], ["Ga", 0.0, 0.0, 0.2506], ["Ga", 0.25, 0.25, 0.2506], ["Ga", 0.0, 0.5, 0.2506], ["Ga", 0.25, 0.75, 0.2506], ["Ga", 0.5, 0.0, 0.2506], ["Ga", 0.75, 0.25, 0.2506], ["Ga", 0.5, 0.5, 0.2506], ["Ga", 0.75, 0.75, 0.2506], ["P", 0.125, 0.375, 0.2088], ["P", 0.375, 0.125, 0.2088], ["P", 0.125, 0.875, 0.2088], ["P", 0.375, 0.625, 0.2088], ["P", 0.625, 0.375, 0.2088], ["P", 0.875, 0.125, 0.2088], ["P", 0.625, 0.875, 0.2088], ["P", 0.875, 0.625, 0.2088], ["Ga", 0.0, 0.25, 0.167], ["Ga", 0.25, 0.0, 0.167], ["Ga", 0.0, 0.75, 0.167], ["Ga", 0.25, 0.5, 0.167], ["Ga", 0.5, 0.25, 0.167], ["Ga", 0.75, 0.0, 0.167], ["Ga", 0.5, 0.75, 0.167], ["Ga", 0.75, 0.5, 0.167], ["P", 0.125, 0.125, 0.1253], ["P", 0.375, 0.375, 0.1253], ["P", 0.125, 0.625, 0.1253], ["P", 0.375, 0.875, 0.1253], ["P", 0.625, 0.125, 0.1253], ["P", 0.875, 0.375, 0.1253], ["P", 0.625, 0.625, 0.1253], ["P", 0.875, 0.875, 0.1253], ["Ga", 0.0032, 0.994, 0.0837], ["Ga", 0.2543, 0.2471, 0.0828], ["Ga", 0.0028, 0.5001, 0.0836], ["Ga", 0.2508, 0.7475, 0.0806], ["Ga", 0.5039, 0.994, 0.0816], ["Ga", 0.7473, 0.2518, 0.0848], ["Ga", 0.4959, 0.5029, 0.0846], ["Ga", 0.7508, 0.7451, 0.0818], ["P", 0.1385, 0.3873, 0.0416], ["P", 0.3705, 0.1091, 0.0399], ["P", 0.1065, 0.8549, 0.0395], ["P", 0.389, 0.6242, 0.0372], ["P", 0.6068, 0.3655, 0.044], ["P", 0.88, 0.1327, 0.0448], ["P", 0.6258, 0.8644, 0.035], ["P", 0.8719, 0.6113, 0.0401], ["Ga", 0.0325, 0.2363, 0.0081], ["Ga", 0.2337, 0.9795, 0.001], ["Ga", 0.9495, 0.7594, 0.9917], ["Ga", 0.2681, 0.4987, 0.9932], ["Ga", 0.4631, 0.2635, 0.0012], ["Ga", 0.7692, 0.9954, 0.0054], ["Ga", 0.5412, 0.701, 0.9885], ["Ga", 0.7334, 0.4821, 0.0035], ["Al", 0.8255, 0.403, 0.6864], ["O", 0.1127, 0.1155, 0.5367], ["Ca", 0.0772, 0.2543, 0.6118], ["Ca", 0.5797, 0.6834, 0.5031], ["O", 0.895, 0.7053, 0.944], ["Al", 0.4979, 0.5872, 0.8963], ["O", 0.7932, 0.233, 0.9004], ["O", 0.8737, 0.8766, 0.4375], ["Al", 0.8598, 0.1543, 0.6685], ["Al", 0.7637, 0.8429, 0.7527], ["O", 0.9102, 0.158, 0.5807], ["Al", 0.107, 0.1644, 0.9343], ["O", 0.7213, 0.1518, 0.6358], ["Al", 0.4067, 0.4874, 0.7836], ["Al", 0.4515, 0.6817, 0.5983], ["O", 0.0364, 0.8413, 0.7294], ["O", 0.3595, 0.9125, 0.4409], ["O", 0.3534, 0.1467, 0.559], ["Al", 0.8018, 0.1332, 0.8564], ["O", 0.4963, 0.2037, 0.6931], ["O", 0.9452, 0.7209, 0.5059], ["O", 0.7825, 0.4435, 0.829], ["O", 0.4793, 0.3358, 0.611], ["O", 0.1643, 0.6338, 0.5451], ["O", 0.2457, 0.2832, 0.4682], ["Al", 0.9738, 0.697, 0.6963], ["Al", 0.2537, 0.7125, 0.6656], ["O", 0.9554, 0.7899, 0.6495], ["O", 0.2725, 0.7024, 0.4749], ["Al", 0.6407, 0.2354, 0.6758], ["O", 0.4007, 0.4589, 0.9004], ["O", 0.1009, 0.1049, 0.4411], ["O", 0.8223, 0.7152, 0.7225], ["O", 0.0455, 0.6209, 0.7691], ["Ca", 0.2902, 0.0684, 0.4855], ["O", 0.3475, 0.3566, 0.9729], ["O", 0.5372, 0.4054, 0.811], ["O", 0.9066, 0.3576, 0.442], ["Al", 0.1437, 0.2492, 0.7265], ["O", 0.8387, 0.6809, 0.8663], ["Al", 0.8178, 0.505, 0.557], ["Ca", 0.3817, 0.9495, 0.6532], ["O", 0.9769, 0.0391, 0.67], ["O", 0.9303, 0.2986, 0.6594], ["O", 0.5749, 0.5785, 0.6044], ["O", 0.7771, 0.4498, 0.7351], ["O", 0.1649, 0.3532, 0.6861], ["Al", 0.9829, 0.037, 0.5544], ["Al", 0.9682, 0.9884, 0.7232], ["Al", 0.9007, 0.7834, 0.5974], ["O", 0.0463, 0.117, 0.7477], ["Ca", 0.0425, 0.292, 0.4931], ["O", 0.6583, 0.1663, 0.8335], ["Al", 0.0469, 0.1979, 0.7977], ["O", 0.0055, 0.0673, 0.9117], ["Al", 0.5955, 0.1691, 0.5034], ["O", 0.4622, 0.6976, 0.937], ["Al", 0.733, 0.9488, 0.5463], ["Al", 0.0766, 0.4805, 0.6662], ["Ca", 0.6819, 0.7268, 0.641], ["O", 0.5003, 0.6247, 0.8436], ["Al", 0.8819, 0.3445, 0.9283], ["O", 0.8771, 0.8277, 0.7966], ["O", 0.2643, 0.4895, 0.8079], ["O", 0.6744, 0.6053, 0.9695], ["O", 0.2681, 0.7345, 0.8837], ["Al", 0.8738, 0.994, 0.9272], ["O", 0.6995, 0.5187, 0.5199], ["O", 0.1403, 0.1176, 0.9847], ["O", 0.6435, 0.8362, 0.8325], ["O", 0.011, 0.9045, 0.5848], ["O", 0.6735, 0.3905, 0.6606], ["Al", 0.2776, 0.8387, 0.8434], ["O", 0.8882, 0.4867, 0.9074], ["Ca", 0.3805, 0.4022, 0.6723], ["Al", 0.6134, 0.4265, 0.6116], ["O", 0.5022, 0.4892, 0.4678], ["Al", 0.3917, 0.3078, 0.9185], ["O", 0.7015, 0.8447, 0.5067], ["O", 0.7694, 0.2224, 0.7087], ["O", 0.7378, 0.0699, 0.9541], ["O", 0.4557, 0.1579, 0.7869], ["O", 0.3977, 0.3841, 0.7408], ["O", 0.1816, 0.1602, 0.8217], ["O", 0.2743, 0.1554, 0.7282], ["Al", 0.033, 0.7764, 0.7808], ["Ca", 0.263, 0.004, 0.7779], ["O", 0.6712, 0.626, 0.7894], ["O", 0.4254, 0.2232, 0.8681], ["O", 0.405, 0.844, 0.8088], ["O", 0.648, 0.6669, 0.4367], ["Ca", 0.2141, 0.5336, 0.8776], ["O", 0.6869, 0.2738, 0.473], ["Al", 0.7578, 0.2018, 0.585], ["Al", 0.0697, 0.9322, 0.636], ["Al", 0.6129, 0.4072, 0.496], ["O", 0.8106, 0.9711, 0.8757], ["Al", 0.5212, 0.2514, 0.8259], ["O", 0.5279, 0.2374, 0.9462], ["O", 0.9271, 0.533, 0.6781], ["O", 0.6035, 0.6246, 0.6988], ["Al", 0.2726, 0.7546, 0.5262], ["O", 0.1492, 0.8472, 0.8098], ["O", 0.8951, 0.919, 0.9761], ["Ca", 0.5208, 0.9913, 0.8388], ["O", 0.0878, 0.5158, 0.4677], ["O", 0.0796, 0.3378, 0.7689], ["Al", 0.4962, 0.7178, 0.7236], ["O", 0.8133, 0.9794, 0.7318], ["O", 0.7394, 0.3659, 0.5813], ["O", 0.1331, 0.6251, 0.6849], ["O", 0.1177, 0.4585, 0.6149], ["O", 0.4437, 0.6339, 0.7656], ["Al", 0.8951, 0.5269, 0.8538], ["O", 0.2914, 0.8807, 0.9616], ["O", 0.6752, 0.1057, 0.5473], ["O", 0.3151, 0.9902, 0.8609], ["O", 0.0147, 0.2906, 0.9519], ["O", 0.7657, 0.8744, 0.5917], ["O", 0.2982, 0.4162, 0.5551], ["Al", 0.2228, 0.5315, 0.5838], ["O", 0.9587, 0.4612, 0.5353], ["Al", 0.536, 0.7373, 0.8029], ["O", 0.2028, 0.8502, 0.6469], ["O", 0.3725, 0.7725, 0.696], ["O", 0.5981, 0.8219, 0.7507], ["O", 0.2592, 0.9109, 0.5383], ["Al", 0.2321, 0.0456, 0.5674], ["O", 0.2389, 0.2204, 0.9094], ["Al", 0.2987, 0.7415, 0.9367], ["O", 0.4981, 0.8153, 0.6221], ["Al", 0.7856, 0.6159, 0.919], ["O", 0.2208, 0.6046, 0.953], ["Al", 0.4055, 0.2969, 0.5641], ["Al", 0.0316, 0.5909, 0.5127], ["O", 0.5232, 0.3018, 0.5258], ["O", 0.8794, 0.9811, 0.5189], ["O", 0.842, 0.6346, 0.5887], ["Al", 0.7167, 0.5955, 0.738], ["O", 0.4097, 0.6924, 0.5466], ["O", 0.9066, 0.184, 0.8204], ["Al", 0.4157, 0.2238, 0.7397], ["Al", 0.7975, 0.824, 0.8443], ["Al", 0.1101, 0.4905, 0.7917], ["O", 0.043, 0.489, 0.841], ["Ca", 0.2964, 0.4817, 0.4848], ["Al", 0.2798, 0.1438, 0.8629], ["O", 0.3157, 0.6136, 0.6231], ["O", 0.6543, 0.5485, 0.8922], ["Ca", 0.7708, 0.298, 0.7793], ["O", 0.1737, 0.0619, 0.6172], ["Al", 0.6871, 0.2194, 0.9426], ["Al", 0.6425, 0.5273, 0.8329], ["O", 0.5128, 0.0764, 0.4715], ["O", 0.7675, 0.3451, 0.9675], ["Al", 0.8592, 0.8427, 0.4902]]}, "definitions": "The barrier for holes is the channel's valence edge less the insulator's, and that for electrons is the insulator's conduction edge less the channel's. By our own rule, the glass's valence edge passes over one filled level for every 20 anions, which in oxides usually puts it 0.2 to 0.7 eV under the highest, and with nitrogen can put it further. Its conduction edge passes over up to as many empty levels that are spread over fewer than ten atoms.", "run_times": ["r²SCAN and HSE06 on the channel's crystal in our DFT code (8 atoms): 15 s on 16 vCPUs (AMD EPYC).", "melt, quench and vibrations of the glass with PET-MAD, 6 runs (120 atoms): 2,624 to 3,227 s each on 4 vCPUs (AMD EPYC).", "r²SCAN relaxation of the glass in our DFT code, 6 runs (120 atoms): 98 to 275 s each on 16 vCPUs (AMD EPYC).", "levels of the glass in our DFT code, once with HSE06 and twice with dielectric-dependent PBE0, 6 runs (120 atoms): 168 to 495 s each on 16 vCPUs (AMD EPYC, Intel Xeon).", "melt and quench of the insulator on the channel with PET-MAD, 10 runs (244 atoms): 553 to 1,349 s each on 16 vCPUs (AMD EPYC, Intel Xeon).", "r²SCAN relaxation of the stack in our DFT code, 10 runs (244 atoms): 131 to 268 s each on 16 vCPUs (AMD EPYC, Intel Xeon)."]}